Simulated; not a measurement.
{"step": "CH3NHC* → CH3NC* + H*", "face": "Ni(111)", "about": "Part of a network of reactions for the thermal atomic layer deposition of Ni on itself. The slab was cut from the crystal at rev-vdW-DF2's lattice (a = 3.497 Å), and is 6.1 Å thick, with its lowest 50% of atoms held. It's a magnet in rev-vdW-DF2, with up to 0.7 μB on an atom, and the learned potentials that proposed its structures take no spin. In rev-vdW-DF2's tests of this slab with Cl, CO and an adatom, a finer k-mesh than the energies' moved an energy of adsorption by up to 0.01 eV (0.8%), a wider cell (where the site was the same) by 0.007 eV (0.4%), and more held layers by 0.01 eV (0.6%), where the percentages are of those energies' mean size. r²SCAN+rVV10 makes the clean slab a stronger magnet than rev-vdW-DF2 does (0.81 μB an atom against 0.65), and can stand apart on it: counted from CH₄ and H₂, it puts a C atom 0.48 eV higher, against at most 0.13 on the pure metals without spin.", "method": "Plane-wave PAW DFT in our DFT code. rev-vdW-DF2 made the structures and vibrations, from starts that learned potentials proposed, and r²SCAN+rVV10, optB88-vdW and RPBE are single points on those structures. optB88-vdW is close kin to rev-vdW-DF2, so their agreement shows little, and RPBE has no dispersion, so it binds large fragments too weakly. A star marks what is adsorbed. Each fragment is alone in its cell on a clean face, where a film that grows is crowded and rough. Energies are electronic, with no zero-point energy unless they say so. The slab is Ni64, with its lowest 32 atoms held, in a cell of 0.85 nm² by 22.5 Å, with a dipole correction. Its k-mesh is 2×2 shifted for structures and 3×3 shifted for energies, which are extrapolated from a Gaussian smearing of 0.2 eV. Each energy had a search for lower electronic states. rev-vdW-DF2's also tested for a magnet, and the other methods have spin only where it found one. Wavenumbers are with the slab held still, so by the reduced mass the stretch of a bond to one of its atoms is too low, by up to about half where that atom is much the lighter. Reactants and products are each at their lowest found, and apart, from runs that aren't among those timed here. Atoms count as bonded within 1.22 times the sum of their covalent radii plus 0.1 Å, and hollows of different stacking aren't told apart.", "search": "The learned potential PET-MAD began 18 scans and 40 guesses with the bonds half made, and refined the lowest, which it also tried at 24 other places. Another learned potential climbed from 32 copies of the lowest tops. DFT tried 2 of the lowest paths, and a lower one may exist. Moves between sites and conformers are taken to be faster than the step. One calculator jumped between all these structures, which is the likely cause of any warning on its trajectory's energy.", "known_errors": ["Against 15 barriers of small molecules on Ru, Rh, Ir and NiAl, derived from measurements (three are those of functionals that match molecular beams, one of them RPBE), the mean absolute error was 0.41 eV (46% of the mean size) in rev-vdW-DF2, 0.50 (55%) in r²SCAN+rVV10, 0.35 (39%) in optB88-vdW and 0.16 (18%) in RPBE. On average rev-vdW-DF2 put the 7 from the gas 0.56 eV (77%) too low, the 5 splittings on the surface 0.29 eV (31%) too low and the 3 recombinations 0.28 eV (22%) too high. In rev-vdW-DF2, 29 differences between them of over 0.2 eV (0.87 on average) were 58% off, and 86% had the right sign. So rev-vdW-DF2 missed our pass mark (0.2 eV and 25%, with differences under 50% off and 85% right in sign). RPBE met it. Trends between faces are barely tested. No measured case had a halogen, a precursor or a large ligand, or was on Mo or a silicide.", "A random 162 steps were searched again on PET-MAD alone, about three times as hard and from another seed. In rev-vdW-DF2 its top was over 0.1 eV lower (about 14% of a typical barrier) in 24, and that much higher in 11. Only 10 of the lower ones were converged saddles that lead to the products, and those were at most 0.5 eV lower.", "As a test of the program alone, VASP made r²SCAN+rVV10 single points on the same structures for 1099 steps of smaller fragments without spin. Its barriers differed from our DFT code's by a mean 0.004 eV (0.6% of their mean size), and by at most 0.03."], "outcome": "The top is a saddle that was converged on DFT's forces, with a negative curvature along its mode. DFT relaxations from its two sides gave the structures before and after it. Those could stop at 0.05 eV/Å, so either may be a shelf and no true minimum.", "top_above_the_reactants_eV": {"rev-vdW-DF2": 1.3, "r²SCAN+rVV10": 1.26, "optB88-vdW": 1.35, "RPBE": 1.47, "range": "0.21 eV, 16% of their mean size (0.09 eV without RPBE)"}, "reaction_energy_eV": {"rev-vdW-DF2": 0.06, "r²SCAN+rVV10": 0.04, "optB88-vdW": 0.06, "RPBE": 0.06, "range": "0.02 eV, of values near zero (0.02 eV without RPBE)", "signs": "agree"}, "rates": {"about": "By transition-state theory, at kT/h over the highest in free energy of the top and the two sides, with no tunnelling, diffusion or count of equivalent paths. Where two fragments meet, a constant is per site, and is to be multiplied by both coverages. The adsorbate's atoms vibrate harmonically on a rigid slab, with imaginary modes and those under 50 cm⁻¹ raised to that, which understates the entropy of what is loosely bound.", "°C": [200, 300, 400], "forward": {"rev-vdW-DF2_zero_point_change_to_the_top_eV": -0.2, "rev-vdW-DF2_prefactor_over_the_top_at_300_°C_per_s": "2.1e+12", "log10_rate_constant_per_s": {"rev-vdW-DF2": [0.6, 2.7, 4.2], "r²SCAN+rVV10": [1.0, 3.0, 4.4], "optB88-vdW": [0.1, 2.3, 3.8], "RPBE": [-1.2, 1.2, 2.9], "range": [2.2, 1.8, 1.5], "range_without_RPBE": [0.9, 0.7, 0.6]}}, "backward": {"rev-vdW-DF2_zero_point_change_to_the_top_eV": -0.04, "rev-vdW-DF2_prefactor_over_the_top_at_300_°C_per_s": "8.9e+11", "log10_rate_constant_per_s": {"rev-vdW-DF2": [-0.8, 1.5, 3.0], "r²SCAN+rVV10": [-0.6, 1.6, 3.1], "optB88-vdW": [-1.3, 1.0, 2.6], "RPBE": [-2.7, -0.1, 1.7], "range": [2.1, 1.7, 1.4], "range_without_RPBE": [0.7, 0.6, 0.5]}}}, "in_rev-vdW-DF2": {"apart": {"CH3NHC*": "C to 3 Ni", "CH3NC*": "C to 3 Ni", "H*": "H to 3 Ni"}, "along_the_path": {"before": {"eV_against_the_top_on_the_structures_mesh": -1.28, "parting_N2–H3_Å": 1.02, "bonded": "C to 3 Ni"}, "top": {"eV_against_the_top_on_the_structures_mesh": 0.0, "parting_N2–H3_Å": 1.43, "bonded": "C to 3 Ni; N to 1 Ni; H to 1 Ni"}, "after": {"eV_against_the_top_on_the_structures_mesh": -1.21, "parting_N2–H3_Å": 3.11, "bonded": "C to 3 Ni; H to 3 Ni"}}, "at_the_top": {"bonds_to_the_slab_Å": {"C1–Ni(s)": [1.85, 1.85, 1.97], "N2–Ni(s)": [2.19], "H3–Ni(s)": [1.7]}, "own_bonds_Å": {"C1–N2": 1.31, "N2–C4": 1.47, "C4–H5": 1.1, "C4–H6": 1.1, "C4–H7": 1.1}, "bader_charge_e": -0.35, "bader_charges_e": {"C1": 0.19, "N2": -1.08, "H3": 0.1, "C4": 0.32, "H5": 0.03, "H6": 0.04, "H7": 0.04}, "work_function_eV": {"clean": 5.33, "with_it": 4.62}, "d_band_centre_of_the_bonded_atoms_when_clean_eV": -1.46, "moment_of_the_cell_μB": {"clean": 41.45, "with_it": 39.76}, "largest_move_of_a_slab_atom_Å": 0.13, "wavenumbers_cm-1": "1390i 86 105 122 233 269 323 416 553 584 925 1064 1102 1259 1340 1418 1425 1447 2916 2998 3034", "structure_Å": "C1 0.00 0.00 1.25; N2 -0.21 -0.96 2.11; H3 -0.87 -1.99 1.37; C4 0.76 -1.41 3.12; H5 1.79 -1.30 2.76; H6 0.55 -2.46 3.36; H7 0.62 -0.80 4.03; Ni(s) 0.05 -1.53 0.01; Ni(s) -1.21 0.73 0.06; Ni(s) 1.28 0.72 0.13"}}, "run_times": ["a search for a fragment's poses with the learned potential PET-MAD (71 atoms): 365 s on 16 vCPUs (AMD EPYC).", "a search for a step's saddles with the learned potential PET-MAD (71 atoms): 442 s on 16 vCPUs (AMD EPYC).", "rev-vdW-DF2 search for a saddle and its ends in our DFT code, with the learned potential PET-MAD choosing the steps (71 atoms): 1,226 s on 16 vCPUs (AMD EPYC).", "rev-vdW-DF2 relaxation of a slab in our DFT code (64 atoms): 78 s on 16 vCPUs (AMD EPYC).", "rev-vdW-DF2 single point on a slab in our DFT code, with a search for lower electronic states, 3 runs (64 to 71 atoms): 145 to 414 s each on 16 vCPUs (AMD EPYC, Intel Xeon).", "r²SCAN+rVV10 single point on a slab in our DFT code, with a search for lower electronic states, 2 runs (64 to 71 atoms): 364 to 550 s each on 16 vCPUs (AMD EPYC, Intel Xeon).", "optB88-vdW single point on a slab in our DFT code, with a search for lower electronic states, 2 runs (64 to 71 atoms): 158 to 468 s each on 16 vCPUs (AMD EPYC, Intel Xeon).", "RPBE single point on a slab in our DFT code, with a search for lower electronic states, 2 runs (64 to 71 atoms): 170 to 316 s each on 16 vCPUs (AMD EPYC, Intel Xeon).", "searches for saddles and their ends with a learned potential, and not DFT (71 atoms): 22 s on one shared H100.", "rev-vdW-DF2 force constants of an adsorbate by finite differences in our DFT code, 2 runs (71 atoms): 463 to 485 s each on 16 vCPUs (AMD EPYC)."]}